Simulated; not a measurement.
{"formula": "C12H18Mn3N4O18", "space_group": "P-1", "property": "electronic permittivity and Born charges", "method": {"name": "HSE06 perturbation theory, with the ions held, on the structure from r²SCAN+U+rVV10 (U = 1.7 eV on Mn), in its magnetic order", "program": "dft", "known_error": "In our tests of HSE06 on 15 magnetic insulators, beside four in which it gave no value or didn't finish, the electronic permittivity was typically 6% from the measured one, and no crystal's mean error was much over 10%, except in two compounds of Eu, whose values were 20 and 51% too high, but no tested crystal was molecular or hydrogen-bonded or was made of layers or chains."}, "notes": ["The indices and the reflectance, at normal incidence, hold well below the gap and above the vibrations, and the polarisability is by Clausius and Mossotti's relation. A single permittivity is a mean over directions, and the single index and the reflectance follow from the mean electronic permittivity. The principal indices are listed lowest first, and the birefringence is their spread.", "Tensors have x along a and y in the plane of a and b, and a Born tensor is that of the atom at its site's listed position, with a row for each direction of the field. An element's sites are numbered in the structure's order.", "The structure's stability wasn't tested in HSE06.", "The remaining notes are on the crystal's structure and ground state.", "In our tests on oxides of divalent Mn or Ni, the gap in r²SCAN with a U was mostly too narrow, by up to 1.8 eV.", "r²SCAN+U+rVV10 can choose the wrong magnetic order, or give one to a crystal that really has none."], "caution": "Some of these results are doubtful; see the notes after them.", "values": {"electronic_permittivity": 2.76, "refractive_index": 1.66, "principal_refractive_indices": [1.481, 1.727, 1.764], "birefringence": 0.284, "reflectance_below_the_gap": 0.062, "electronic_polarisability_Å3_per_formula_unit": 44.4, "electronic_permittivity_tensor": [[2.37, 0.26, -0.2], [0.26, 2.97, 0.15], [-0.2, 0.15, 2.96]], "born_charges_e": [{"site": "N1", "mean": -0.99, "tensor": [[-0.54, -0.05, 0.37], [-0.66, -1.5, 0.36], [-0.16, -0.9, -0.94]]}, {"site": "N2", "mean": -1.02, "tensor": [[-0.5, -0.53, -0.15], [-0.1, -1.55, -0.86], [0.29, 0.39, -0.99]]}, {"site": "H1", "mean": 0.67, "tensor": [[0.52, -0.2, -0.17], [-0.36, 1.07, 0.33], [-0.21, 0.26, 0.41]]}, {"site": "H2", "mean": 0.68, "tensor": [[0.33, 0.08, 0.03], [0.06, 0.37, 0.16], [-0.08, 0.15, 1.33]]}, {"site": "H3", "mean": 0.7, "tensor": [[0.48, -0.21, -0.26], [-0.26, 0.78, 0.52], [-0.25, 0.46, 0.83]]}, {"site": "H4", "mean": 0.16, "tensor": [[0.22, -0.05, 0.02], [-0.01, 0.11, -0.01], [-0.02, -0.01, 0.17]]}, {"site": "H5", "mean": 0.6, "tensor": [[1.07, 0, 0], [0.27, 0.37, 0.01], [0.06, 0.02, 0.36]]}, {"site": "H6", "mean": 0.62, "tensor": [[0.41, 0.02, 0.23], [0.06, 0.47, -0.06], [0.16, -0.1, 0.99]]}, {"site": "H7", "mean": 0.56, "tensor": [[0.39, -0.12, 0.12], [-0.01, 0.38, -0.03], [0.08, -0.22, 0.9]]}, {"site": "H8", "mean": 0.62, "tensor": [[0.7, 0.41, 0.04], [0.4, 0.78, 0.06], [0.02, 0.03, 0.39]]}, {"site": "H9", "mean": 0.64, "tensor": [[0.58, 0.38, -0.16], [0.33, 0.87, -0.2], [-0.06, -0.17, 0.47]]}, {"site": "Mn1", "mean": 2.4, "tensor": [[2.29, -0.09, -0.26], [-0.14, 2.34, 0.52], [-0.07, 0.83, 2.56]]}, {"site": "Mn2", "mean": 2.54, "tensor": [[2.12, 0.31, -0.01], [-0.08, 2.92, -0.03], [0.01, -0.42, 2.59]]}, {"site": "C1", "mean": 1.57, "tensor": [[0.69, 0.89, 0.27], [1.05, 3.3, 0.84], [0.26, 0.83, 0.71]]}, {"site": "C2", "mean": 0.55, "tensor": [[0.17, -0.26, -0.22], [0.07, 0.67, 0.17], [0.11, 0.98, 0.8]]}, {"site": "C3", "mean": 0.59, "tensor": [[0.45, 0.5, 0], [0.2, 0.93, 0.03], [-0.28, -0.83, 0.4]]}, {"site": "C4", "mean": 1.92, "tensor": [[0.91, 0.76, -0.26], [0.84, 2.17, 0.59], [-0.12, 0.62, 2.68]]}, {"site": "C5", "mean": -0.73, "tensor": [[-0.42, -0.1, 0.47], [-0.09, -0.42, 0.13], [0.56, 0.12, -1.33]]}, {"site": "C6", "mean": 1.67, "tensor": [[1.03, 0.67, -0.55], [0.84, 2.17, -0.04], [-0.44, 0.46, 1.82]]}, {"site": "O1", "mean": -1.75, "tensor": [[-1.09, -0.62, -0.19], [-0.61, -3.26, -0.78], [-0.15, -0.74, -0.89]]}, {"site": "O2", "mean": -1.61, "tensor": [[-0.7, -0.29, 0.24], [-0.25, -1.48, -0.56], [0.19, -0.3, -2.66]]}, {"site": "O3", "mean": -1.37, "tensor": [[-1.05, -0.42, 0.42], [-0.46, -1.76, 0.49], [0.26, 0.2, -1.3]]}, {"site": "O4", "mean": -1.32, "tensor": [[-1.33, -0.18, -0.03], [-0.03, -1.31, -0.28], [0.05, -0.21, -1.3]]}, {"site": "O5", "mean": -1.22, "tensor": [[-1.24, 0.12, 0.02], [0.16, -1.02, -0.31], [-0.01, -0.33, -1.41]]}, {"site": "O6", "mean": -1.44, "tensor": [[-0.89, -0.18, -0.03], [-0.19, -1.89, -0.66], [0.05, -0.55, -1.52]]}, {"site": "O7", "mean": -1.53, "tensor": [[-1.08, -0.58, 0.16], [-0.61, -2.34, -0.15], [-0.08, -0.42, -1.16]]}, {"site": "O8", "mean": -1.19, "tensor": [[-1.2, -0.18, -0.16], [-0.35, -0.9, -0.06], [-0.09, 0.02, -1.45]]}, {"site": "O9", "mean": -1.13, "tensor": [[-1.14, -0.1, -0.05], [-0.15, -1.08, 0.06], [-0.12, 0.25, -1.17]]}]}, "structure": {"cell": {"a": 7.04, "b": 9.218, "c": 9.324, "alpha": 111.84, "beta": 109.05, "gamma": 99.14}, "sites": [["N", "2i", 0.1083, 0.187, 0.267], ["N", "2i", 0.1066, 0.2727, 0.54], ["H", "2i", 0.2812, 0.6894, 0.276], ["H", "2i", 0.3191, 0.8472, 0.4427], ["H", "2i", 0.3182, 0.876, 0.9518], ["H", "2i", 0.3159, 0.5999, 0.4971], ["H", "2i", 0.3078, 0.9902, 0.6675], ["H", "2i", 0.4208, 0.0232, 0.1388], ["H", "2i", 0.4929, 0.2714, 0.9786], ["H", "2i", 0.5326, 1.057, 0.6779], ["H", "2i", 0.4614, 0.6267, 0.1141], ["Mn", "1a", 0, 0, 0], ["Mn", "2i", 0.0927, 0.2495, 0.7736], ["C", "2i", 0.0556, 0.1522, 0.3814], ["C", "2i", 0.1956, 0.3436, 0.306], ["C", "2i", 0.1972, 0.4283, 0.5776], ["C", "2i", 0.2214, 0.3727, 0.1629], ["C", "2i", 0.2462, 0.4723, 0.4637], ["C", "2i", 0.2362, 0.5567, 0.7526], ["O", "2i", 0.0505, 0.9937, 0.6638], ["O", "2i", 0.1228, 0.2509, 0.0153], ["O", "2i", 0.163, 0.5062, 0.8384], ["O", "2i", 0.2526, 0.7952, 0.3156], ["O", "2i", 0.3052, 0.979, 0.0257], ["O", "2i", 0.3385, 0.7027, 0.8001], ["O", "2i", 0.3328, 0.5107, 0.1978], ["O", "2i", 0.4264, 0.9559, 0.6493], ["O", "2i", 0.4339, 0.2807, 0.8734]], "relaxed_in": "r²SCAN+U+rVV10 (U = 1.7 eV on Mn)", "starting_structure": "a measured one from the Crystallography Open Database"}, "ground_state": {"method": "r²SCAN+U+rVV10", "program": "dft", "energy_above_hull_meV_per_atom": 115, "magnetic_order": "ferrimagnetic", "kind_of_order_is_decided_in_this_method": false}, "notes_on_the_results": {"notes": ["Where the gap without exact exchange is narrow or closed, as it is here, HSE06's electronic permittivity can be far off.", "The remaining notes are on the crystal's structure and ground state.", "Its volume ends 7% smaller and its cell's a ends 6% shorter than in the measured structure from which it began. The calculation leaves out thermal and zero-point expansion.", "The magnetic order is undecided, since the lowest states are too close to rank with confidence.", "The gap depends on the order: in r²SCAN+U+rVV10 and on the same k-points, another state, with opposed spins and no net moment, has a gap that is 0.09 eV wider."]}, "run_times": {"this_property": ["HSE06 single point (55 atoms, 12 k-points, spin-polarised): 33 s on 16 vCPUs (AMD EPYC).", "HSE06 DFPT permittivity and Born charges with their ground state (55 atoms, 12 k-points, further k-points of its own for the field's response, spin-polarised): 25 min on 32 vCPUs (Intel Xeon).", "Together these used 14 vCPU-hours."]}}